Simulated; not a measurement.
{"formula": "Ba2MnNpS6", "space_group": "C2/m", "property": "magnetic ordering temperature, exchange couplings and magnons", "method": {"name": "r²SCAN linear response, with a classical Monte Carlo", "program": "The DFT code and UppASD 6.0.2", "known_error": "On insulators it came within a fifth of the measured ordering temperature for 10 of 16 in our first test, but within a quarter for only 3 of 11 in a second, where it gave 0.5 to 5 times the measured one."}, "notes": ["The spins are turned slightly, with all the electrons free to relax, and the energy is mapped on E = −Σ J e·e over pairs of unit vectors, so a positive J favours parallel spins.", "The response is on a k-mesh of 125 points, with 112 empty bands and a smearing of 0.05 eV.", "The Curie–Weiss temperature is much rougher than an ordering temperature, and can have the wrong sign where couplings compete.", "For Cr, Mn, Fe and Ni, r²SCAN's couplings are about 1.1 to 1.7 times too strong (judging by Alaei et al., arXiv:2504.15764). Classical spins order too low, which partly hides that in the temperature.", "The remaining notes are on the crystal's structure and ground state.", "A partly filled 5f shell has several states in r²SCAN, and a calculation can end in one that is up to 0.1 eV per atom above the lowest, with another gap and another ranking of the magnetic orders.", "The ground state's moments on neptunium are the spins alone, without the orbital moments that spin–orbit coupling brings. The real moments on neptunium, and their order, may be quite different, or they may vanish.", "r²SCAN puts the filled 5f levels of neptunium too high and the empty ones too low, so the real gap may be much wider than r²SCAN's.", "The ground state's two gaps alone don't show whether spin–orbit coupling has inverted the bands.", "r²SCAN can choose the wrong magnetic order, or give one to a crystal that really has none."], "caution": "Some of these results are doubtful; see the notes after them.", "values": {"curie_temperature_K": null}, "structure": {"cell": {"a": 12.157, "b": 6.987, "c": 7.124, "beta": 125.73}, "sites": [["Ba", "4i", 0.2524, 0, 0.7556], ["Mn", "2a", 0, 0, 0], ["Np", "2d", 0, 0.5, 0.5], ["S", "4i", 0.2448, 0, 0.3021], ["S", "8j", 0.0301, 0.2453, 0.7838]], "relaxed_in": "r²SCAN", "starting_structure": "a calculated one from the Alexandria database"}, "ground_state": {"method": "r²SCAN", "program": "dft", "energy_above_hull_meV_per_atom": 41, "magnetic_order": "ferromagnetic"}, "notes_on_the_results": {"notes": ["Because of the f moments of Np, none of the figures below is given as a value.", "In this calculation it is an insulator, with a gap of 0.22 eV. That is judged on a k-mesh, between whose points so narrow a gap may close. Its spins are Mn 4.25 and Np 1.74 μB, with what they induce around them. Spin–orbit coupling is left out, and the functional describes the f moments of Np badly, so what follows may be far from the truth.", "The chief couplings in meV, each with the first atom's number of such neighbours: Mn–Np +40.2 (2 at 4.93 Å), +41.5 (4 at 4.99 Å); Np–Np −3.8 (2 at 6.99 Å), −2.8 (8 at 7.02 Å); Mn–Mn −3.6 (8 at 7.02 Å), −3.8 (2 at 7.12 Å). They are chosen by strength, number and nearness, and the strongest left out is Mn–Mn −3.5 (2 at 6.99 Å).", "All of one atom's couplings add up to: Mn +212, Np +225 meV. The model fades them out between 7 and 14 Å, and each sum is of the faded ones, though the chief couplings are given whole.", "In the model this order is stable against every small turn, so no spiral, canting or other order lies lower.", "In a classical Monte Carlo (UppASD) it orders at 588 K, against 845 K in mean field. The Curie–Weiss temperature is +542 K for these classical spins.", "Magnons, by UppASD's linear spin-wave theory without anisotropy: their band is 399 meV wide, and the stiffness D of ħω = Dq² is 579 meV Å². That is an exchange stiffness A of 5.7 pJ/m.", "With the same couplings, quantum spins that all had one S would have mean-field and Curie–Weiss temperatures (S + 1)/S times as large as these classical ones. But the model's moments differ in size, and if the real spins do too, no such factor holds."]}, "run_times": {"this_property": ["r²SCAN single point (10 atoms, 4×4×4 k-mesh, spin-polarised, light settings): 40 s on 4 vCPUs (Intel Xeon).", "r²SCAN single point with exchange couplings (10 atoms, 5×5×5 k-mesh, spin-polarised): 1.7 min on 16 vCPUs (AMD EPYC).", "UppASD, classical Heisenberg Monte Carlo temperature scan with the model's ground state and spin waves (2 spins and 82 couplings per cell, supercells of some thousands of spins): 18 s on 16 vCPUs (Intel Xeon).", "Together these used 34 vCPU-minutes."]}}